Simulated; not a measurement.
{"formula": "La4Ni2InGe4", "space_group": "C2/m", "property": "electric field gradients and quadrupole couplings", "method": {"name": "r²SCAN", "program": "our DFT code", "known_error": "In our tests on 74 crystals, 83 quadrupole couplings of various elements lay typically 10% from the measured ones, and within 25% four times in five, though small ones can be far off."}, "notes": ["The gradients are for atoms at rest. Vzz is the tensor's principal value of largest size. A coupling is the size of eQVzz/h, for the isotope's tabulated quadrupole moment Q (Stone, IAEA, INDC(NDS)-0833, 2021). A site's number counts its element's sites in the structure's order.", "Spin–orbit coupling is left out, which can move the gradients at and beside In. In our tests it moved some heavy elements' by next to nothing, and Bi's in Bi₂Se₃ by over half.", "The gradient at Ni is less sure than the known error says. In our repeats of gradients over 0.3 × 10²¹ V/m² that passed our other checks, our DFT code's and VASP's sizes differed by over a quarter at 17 of 48 sites of Ni and 12 of 44 of Ir, against 4% of all others."], "caution": "Some of these results are doubtful; see the notes after them.", "structure": {"cell": {"a": 16.268, "b": 4.395, "c": 7.368, "beta": 107.97}, "sites": [["La", "4i", 0.3444, 0, 0.0588], ["La", "4i", 0.406, 0, 0.6162], ["Ni", "4i", 0.2112, 0, 0.652], ["In", "2a", 0, 0, 0], ["Ge", "4i", 0.0632, 0, 0.6558], ["Ge", "4i", 0.2165, 0, 0.3019]], "relaxed_in": "r²SCAN", "starting_structure": "a calculated one, made by putting other elements into a structure from the Materials Project or the Crystallography Open Database and relaxing it with the learned potential PET-OMat"}, "values": {"sites": {"La1": {"Vzz_1e21_V_per_m2": 9.86, "asymmetry": 0.97, "isotope": "139La", "quadrupole_coupling_size_MHz": 49.1, "highest_NQR_line_MHz": 9.46}, "La2": {"Vzz_1e21_V_per_m2": 8.63, "asymmetry": 0.06, "isotope": "139La", "quadrupole_coupling_size_MHz": 43.0, "highest_NQR_line_MHz": 9.21}, "Ni": {"Vzz_1e21_V_per_m2": -1.7, "asymmetry": 0.47, "isotope": "61Ni", "quadrupole_coupling_size_MHz": 6.65, "highest_NQR_line_MHz": 3.45}, "In": {"Vzz_1e21_V_per_m2": -11.1, "asymmetry": 0.55, "Vzz_axis": "along b", "isotope": "115In", "quadrupole_coupling_size_MHz": 207, "highest_NQR_line_MHz": 33.6}, "Ge1": {"Vzz_1e21_V_per_m2": -9.79, "asymmetry": 0.64, "isotope": "73Ge", "quadrupole_coupling_size_MHz": 46.4, "highest_NQR_line_MHz": 7.47}, "Ge2": {"Vzz_1e21_V_per_m2": 9.54, "asymmetry": 0.04, "isotope": "73Ge", "quadrupole_coupling_size_MHz": 45.2, "highest_NQR_line_MHz": 7.54}}}, "ground_state": {"method": "r²SCAN", "program": "our DFT code", "energy_above_hull_meV_per_atom": 22, "magnetic_order": "none"}, "notes_on_the_results": {"notes": ["By Löwdin's projections, In's p orbital along the axis of Vzz holds 0.82 electrons, and the two across it 0.62 each on average. These counts move charge from anions to cations, so they compare only between sites with like neighbours, and to about 0.03 electron. In our tests such counts followed large changes of a gradient, but not always those of about 10%.", "At La1, La2, Ni, Ge1 and Ge2, a coarser mesh of k-points may change the gradient by up to a quarter, or by 0.04 × 10²¹ V/m² where it is small.", "Where the asymmetry is near 1, Vzz's sign and axis say little."]}, "run_times": {"this_property": ["Our DFT code, r²SCAN single point with electric field gradients, 2 runs (11 atoms): 27 s (432 k-points) and 30 s (800 k-points) on 16 vCPUs (AMD EPYC).", "Our DFT code, r²SCAN single point (11 atoms, 432 k-points): 30 s on 16 vCPUs (AMD EPYC).", "Together these used 23 vCPU-minutes."]}}